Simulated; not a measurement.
{"formula": "PtSnSe", "space_group": "P2_13", "property": "Bader charges", "method": {"name": "r²SCAN, with Bader's analysis of the density", "program": "our DFT code", "known_error": "In our tests on over 100 crystals, our DFT code's and VASP's mean charges of an element differed by 0.01 e in the median, and by about 0.3 e at most, in perchlorates, where our DFT code's match a calculation with all the electrons."}, "notes": ["A Bader charge is not an oxidation state: in a salt it's usually smaller, and in an alloy it also counts how the atoms share the space.", "Our own script averages the atoms' charges, and gives any maximum of the density on a bond between two like atoms of a non-metal or metalloid to those atoms.", "The values leave out spin–orbit coupling."], "structure": {"cell": {"a": 6.319}, "sites": [["Pt", "4a", 0.003, 0.003, 0.003], ["Sn", "4a", 0.378, 0.378, 0.378], ["Se", "4a", 0.6221, 0.6221, 0.6221]], "relaxed_in": "r²SCAN", "starting_structure": "a calculated one from the Materials Project"}, "values": {"mean_charges_e": {"Pt": -0.59, "Sn": 1.04, "Se": -0.44}, "mean_basin_volumes_Å3": {"Pt": 21.9, "Sn": 19.0, "Se": 22.2}}, "ground_state": {"method": "r²SCAN", "program": "our DFT code", "energy_above_hull_meV_per_atom": 7, "magnetic_order": "none"}, "notes_on_the_results": {"notes": ["The remaining notes are on the crystal's structure and ground state.", "The crystal lies 7 meV per atom above another structure of this formula, one built by analogy with a form of PtGeSe, in space group Pca2_1.", "At its size, the gap in r²SCAN is typically 20 to 40% too narrow, by our tests, and can be under half the real one."]}, "run_times": {"this_property": ["Our DFT code, r²SCAN single point with Bader charges (12 atoms, 250 k-points): 27 s on 4 vCPUs (AMD EPYC)."]}}